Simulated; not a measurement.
{"formula": "Y3Ga3Si2", "space_group": "Cmcm", "property": "relaxed structure and formation energy", "method": {"name": "r²SCAN", "program": "dft", "known_error": "On alloys and other crystals with few anions or none in our tests, it missed measured formation enthalpies by 0.05 eV per atom and volumes by 1.5% on average. Its competing phases and elements may have used any of our builds. Put on one zero, their energies agreed within 0.13 meV per atom in nine of ten, but about one magnetic run in fifty ended in another state."}, "notes": ["A learned potential took the relaxation's first steps, and DFT finished it. No distortion of lower symmetry was looked for, except any that an order of spins or orbitals brings, so the crystal may be unstable against one.", "The hull is built from a list of measured and predicted phases of these elements, in the same method. Most of those were relaxed by a learned potential and then loosely by DFT, which in a few left the potential's cell as it was.", "In our tests the cohesive energies of 22 transition metals missed by 0.4 eV per atom on average, and a compound carries its elements' errors in proportion.", "The states at the Fermi level are averaged over about 0.1 eV.", "A label such as Y1 counts that element's sites, in the structure's order.", "The formation energy is relative to hcp Y (ferromagnetic in r²SCAN, unlike the real metal; the moments lower that metal by about 40 meV per Y atom), α-Ga and diamond Si.", "Our list of phases has no other structure of this formula, so none was compared."], "values": {"formation_energy_eV_per_atom": -0.735, "energy_above_hull_meV_per_atom": 60, "cohesive_energy_eV_per_atom": 4.51, "band_gap_eV": 0.0, "states_at_fermi_level_per_eV_per_atom": 0.44, "unenhanced_sommerfeld_coefficient_mJ_per_K2_per_mol_of_atoms": 1.04, "density_g_per_cm3": 5.3, "volume_Å3_per_atom": 20.83, "magnetic_order": "none", "dimensions_of_bonding": 3, "is_polar": false, "nearest_neighbours_Å": {"Ga–Ga": 2.35, "Ga–Si": 2.4, "Y–Ga": 2.92, "Y–Si": 2.95}, "neighbours": {"Y1": "5 Ga (1 at 2.92, 2 at 2.94 and 2 at 3.22 Å) and 4 Si at 2.95 Å", "Y2": "4 Si (2 at 3.03, 1 at 3.24 and 1 at 3.25 Å) and 7 Ga (3 at 3.13, 2 at 3.15 and 2 at 3.19 Å)", "Ga1": "2 Si at 2.54 Å (101° apart) and 7 Y (1 at 2.92, 4 at 3.19 and 2 at 3.22 Å)", "Ga2": "1 Ga at 2.35 Å, 2 Si at 2.40 Å and 6 Y (1 at 2.94, 3 at 3.13 and 2 at 3.15 Å)", "Si": "3 Ga (2 at 2.40 and 1 at 2.54 Å) and 6 Y at 2.95 to 3.25 Å"}, "shortest_distances_of_other_pairs_Å": {"Y–Y": 3.89, "Si–Si": 3.92}, "lowest_mixture_of_other_formulas": [{"formula": "Y2Ga3Si", "space_group": "Pmm2", "share_of_atoms": 0.75, "formation_energy_eV_per_atom": -0.76, "structure_is_from": "Alexandria"}, {"formula": "YSi", "space_group": "Cmcm", "share_of_atoms": 0.25, "formation_energy_eV_per_atom": -0.9, "structure_is_from": "the Materials Project"}], "energy_above_that_mixture_meV_per_atom": 60}, "structure": {"cell": {"a": 4.03, "b": 10.872, "c": 15.213}, "sites": [["Y", "4c", 0, 0.0696, 0.25], ["Y", "8f", 0, 0.3568, 0.0924], ["Ga", "4c", 0, 0.8009, 0.25], ["Ga", "8f", 0, 0.0736, 0.0567], ["Si", "8f", 0, 0.348, 0.6212]], "relaxed_in": "r²SCAN", "before_relaxation": {"source": "a calculated one from the Alexandria database", "space_group": "Cmcm", "cell": {"a": 4.036, "b": 10.917, "c": 15.309}, "sites": [["Y", "4c", 0, 0.0729, 0.25], ["Y", "8f", 0, 0.3585, 0.0925], ["Ga", "4c", 0, 0.8063, 0.25], ["Ga", "8f", 0, 0.0748, 0.0567], ["Si", "8f", 0, 0.345, 0.6216]]}}, "notes_on_the_results": {"notes": ["No lower state came from starting with parallel or opposed spins."]}, "run_times": {"relaxation_and_ground_state": ["The learned potential PET-MAD, first guess at the structure, which DFT may not use (16 atoms): 11 s on 4 vCPUs (AMD EPYC).", "r²SCAN single point, 3 runs (16 atoms): from 8 s (120 k-points, light settings) to 24 s (40 k-points, spin-polarised) on 4 vCPUs (AMD EPYC), summing to 48 s.", "r²SCAN single point, 9 runs: from 7 s (16 atoms, 120 k-points, spin-polarised, light settings) to 19 s (32 atoms, 90 k-points, spin-polarised, light settings) on 16 vCPUs (AMD EPYC), summing to 1.7 min.", "r²SCAN relaxation (16 atoms, 120 k-points, 6 steps): 16 s on 16 vCPUs (AMD EPYC).", "r²SCAN single point with band energies (16 atoms, 180 k-points, bands at 150 k-points): 17 s on 16 vCPUs (AMD EPYC).", "Together these used 40 vCPU-minutes."]}}